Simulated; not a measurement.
{"material": "amorphous Ge₂₅As₁₀Se₆₅", "nominal_atomic_percent": {"As": 10.0, "Ge": 25.0, "Se": 65.0}, "how_its_cells_were_made": "A learned potential (a NEP) cooled 6 melts of about 100 atoms (starting temperature 1200 K) at 0.7 K/ps, under 0.3 GPa, and another, PET-MAD, annealed them. VASP, in r²SCAN+rVV10 without spin, then relaxed each glass's atoms and volume at 0 K. The melts were cooled under a load, which was chosen to bring six trial glasses near their measured densities. So fast a quench leaves more disorder than a real glass has, and the composition may really crystallise or unmix.", "cell": "Number 2 of 6. One cell's values scatter about the glass's.", "atoms_in_the_cell": {"As": 10, "Ge": 25, "Se": 65}, "structure": {"method": "A learned potential's quench, last relaxed in r²SCAN+rVV10 by our DFT code.", "cubic_cell_side_angstrom": 14.501, "positions_angstrom": {"As": [[8.12, 7.0, 9.68], [1.61, 8.39, 4.79], [3.31, 3.65, 1.98], [13.47, 10.85, 8.41], [3.51, 2.2, 4.07], [11.45, 0.46, 5.6], [6.52, 0.25, 10.71], [5.4, 4.75, 13.76], [0.89, 11.64, 3.05], [10.88, 9.31, 0.44]], "Ge": [[10.54, 6.81, 2.34], [6.29, 7.15, 11.41], [9.31, 12.62, 11.51], [7.39, 12.01, 4.25], [3.51, 13.21, 10.62], [4.79, 11.98, 5.83], [3.76, 9.99, 12.73], [12.82, 0.56, 8.61], [2.16, 11.85, 7.44], [6.7, 3.76, 10.76], [12.93, 13.84, 2.52], [0.91, 1.29, 9.89], [7.99, 6.37, 5.12], [8.28, 9.11, 6.38], [1.98, 5.01, 5.85], [1.73, 7.35, 14.01], [10.21, 9.84, 9.3], [14.45, 7.37, 7.62], [1.67, 0.13, 1.36], [13.74, 3.96, 8.08], [6.61, 1.81, 1.75], [13.43, 1.96, 0.32], [9.04, 3.05, 4.4], [14.43, 4.85, 14.34], [8.18, 11.7, 14.16]], "Se": [[12.71, 3.6, 13.26], [0.32, 9.04, 9.25], [2.65, 12.49, 1.61], [0.51, 0.56, 7.66], [8.79, 14.36, 10.0], [10.03, 7.98, 10.76], [6.31, 2.06, 9.15], [9.09, 0.95, 5.57], [9.84, 7.29, 6.31], [7.26, 4.18, 5.54], [9.98, 13.19, 13.72], [10.59, 6.95, 14.48], [1.38, 9.33, 2.57], [3.85, 7.35, 0.61], [8.55, 9.78, 0.95], [4.82, 9.01, 10.84], [14.4, 3.88, 5.8], [4.64, 9.54, 0.39], [3.52, 1.53, 0.79], [5.66, 4.29, 1.71], [13.53, 11.79, 1.48], [13.81, 7.86, 5.4], [11.22, 11.53, 10.64], [11.61, 12.97, 4.25], [11.61, 1.01, 1.49], [11.67, 9.62, 7.42], [3.03, 13.56, 6.05], [11.85, 4.92, 2.93], [11.66, 8.89, 2.68], [8.81, 4.8, 10.35], [2.97, 1.0, 11.01], [1.81, 5.23, 12.94], [6.68, 2.82, 12.97], [13.46, 0.27, 10.87], [14.18, 7.05, 0.68], [0.26, 0.22, 13.93], [12.78, 6.04, 8.63], [6.51, 12.9, 0.85], [2.16, 6.5, 7.68], [8.85, 2.85, 2.1], [5.72, 1.36, 4.06], [0.41, 0.43, 3.38], [0.85, 3.65, 9.8], [3.74, 12.39, 12.85], [8.22, 6.74, 2.78], [0.23, 3.39, 1.71], [8.02, 10.24, 8.49], [3.93, 10.28, 7.25], [6.31, 7.87, 5.92], [1.68, 12.04, 9.77], [2.26, 6.24, 3.82], [11.34, 13.56, 7.59], [9.12, 10.44, 4.61], [1.47, 9.35, 12.81], [7.03, 6.54, 13.59], [6.83, 13.03, 6.32], [11.01, 4.28, 5.0], [4.94, 5.33, 10.57], [11.77, 2.66, 8.27], [0.11, 11.37, 6.35], [3.8, 3.56, 6.06], [5.47, 13.04, 9.33], [8.07, 13.54, 2.5], [5.29, 11.08, 3.71], [7.43, 11.27, 11.94]]}}, "density": {"method": "The volume that VASP's r²SCAN+rVV10 gave after the learned potential's quench.", "known_error": "It was about 4% under the measured density in 32 chalcogenide glasses and films.", "g_per_cm3": 4.19}, "thermal_conductivity": {"method": "Calculated by the harmonic theory of Allen and Feldman, in r²SCAN+rVV10 without spin, by our plane-wave PAW DFT code. That relaxed the cell's atoms again at its volume, to 0.003 eV/Å, and found its force constants by perturbation theory, at 300 eV and Γ. They were interpolated to 4×4×4 wavevectors, with the long-ranged forces of the Born charges. A mode's diffusivity sums its couplings to the others by the heat flux, and we gave that sum's delta function a Gaussian's standard deviation of 0.4 meV, which is four spacings of the lower half of the modes. The modes have Bose–Einstein statistics, and the structure is frozen at every temperature. Anharmonicity, the long free paths of sound waves, any electrons' heat and a film's interfaces are left out.", "known_error": "It usually reads low, and it failed its check on changes. For about 35 chalcogenide glasses and films at room temperature, it gave a median of about 0.75 of the measured value, and 0.6 to 1.15 for eight in ten. Most bulk selenides read about 0.7, as did Ge₂Sb₂Te₅, the best-measured film, while one laboratory's films and two Te-rich glasses mostly read high. It followed the changes among bulk Ge–Ga–Se glasses, but among like tellurides it did worse than assuming none. Other temperatures are unchecked, and many such glasses soften or crystallise below 600 K.", "at_300_k_w_per_m_k": 0.146, "along_x_y_and_z_at_300_k_w_per_m_k": [0.121, 0.198, 0.118], "by_temperature_w_per_m_k": {"100 K": 0.126, "150 K": 0.137, "200 K": 0.141, "250 K": 0.144, "300 K": 0.146, "400 K": 0.147, "500 K": 0.148, "600 K": 0.148}}, "dielectric_response": {"method": "Perturbation theory in r²SCAN+rVV10 by our DFT code, on one shifted k-point, with the ions' part from the harmonic modes at Γ. One soft mode can dominate that part in a cell.", "known_error": "These weren't checked against measurements, and defect levels in a quenched cell's gap can inflate them. In 99 chalcogenide cells the electronic constant was a median 6% above that of a method in VASP, and the static one 9%.", "electronic_dielectric_constant": 6.26, "static_dielectric_constant": 8.28, "mean_born_charges_e": {"As": 1.59, "Ge": 2.35, "Se": -1.15}}, "run_times": ["r²SCAN+rVV10 relaxation, perturbation theory with a field and Allen–Feldman sums in our DFT code (100 atoms): 1,358 s on 16 vCPUs (AMD EPYC)."]}